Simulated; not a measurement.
{"formula": "Li3RuO4", "space_group": "P2/c", "property": "altermagnetism and spin splitting", "method": {"name": "r²SCAN", "program": "dft", "known_error": "Its classing of a given order agreed with a second analysis for all 137 antiferromagnets in our tests, so it is as sure as the calculated order and structure."}, "notes": ["The remaining notes are on the crystal's structure and ground state.", "r²SCAN can choose the wrong magnetic order, or give one to a crystal that really has none."], "caution": "The crystal's structure or ground state is in some doubt; see the notes after the results.", "values": {"is_altermagnet": false, "largest_spin_moment_within_a_sphere_μB": 1.44}, "structure": {"cell": {"a": 5.085, "b": 5.857, "c": 5.077, "beta": 110.24}, "sites": [["Li", "2e", 0, 0.1051, 0.25], ["Li", "2e", 0, 0.6345, 0.25], ["Li", "2f", 0.5, 0.879, 0.25], ["Ru", "2f", 0.5, 0.3553, 0.25], ["O", "4g", 0.2574, 0.1377, 0.0198], ["O", "4g", 0.2748, 0.3893, 0.4939]], "relaxed_in": "r²SCAN", "starting_structure": "a measured one from the Crystallography Open Database"}, "ground_state": {"method": "r²SCAN", "program": "dft", "energy_above_hull_meV_per_atom": 0, "magnetic_order": "antiferromagnetic"}, "notes_on_the_results": {"notes": ["In the calculated order, spins are opposed in all of the Ru–Ru pairs at 3.05 Å. The real crystal's pattern can be another.", "It isn't an altermagnet, since a translation takes one spin's atoms to the other's, which makes the two spins' bands the same at every k-point. None of the orders that were searched is one.", "The remaining notes are on the crystal's structure and ground state.", "Without a U, the gap in r²SCAN of a compound with moments on an open d shell can be several times too narrow.", "The ground state leaves out spin–orbit coupling, which is strong on Ru, and can change or remove the moments, and with them the order and any gap."]}}